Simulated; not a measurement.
{"molecule": "Ir(acac)(C2H4)", "what": "The cross section and rate for the ionisation of (acetylacetonato)(ethylene)iridium by electrons, with its polarisability, in the gas", "formula": "C7H11IrO2", "ligands": {"acac": "acetylacetonato", "C2H4": "ethylene"}, "about": "Each species is calculated as one molecule in vacuum, in its lowest form found. Molecules are chosen to fill series, and some have never been made.", "series": ["The ions of M(acac)(C2H4), in the gas", "The ions of Ir(C2H4)X, in the gas", "The ions of Ir(acac)L (L neutral), in the gas", "The ions of Ir(acac)(C2H4)ₙ, in the gas"], "method": {"structure": "The lowest form found of the neutral, a singlet, from starts that the learned potential OrbMol-v2 proposed. It was relaxed in ωB97X-D3(BJ), in PySCF.", "cross_section": "The binary-encounter-Bethe (BEB) model of Kim and Rudd (Phys. Rev. A 50, 3954), a formula with no fitted constant, on the binding and kinetic energies of Hartree–Fock orbitals from PySCF 2.15.1. Those are in def2-TZVP. The level with the largest share (100%) of the orbital that ωB97X-D3(BJ)'s ion lacks is moved to ωB97M-V's vertical ionisation energy, as is any that lies above that, and the others keep Hartree–Fock's energies, which are often too deep. The rates depend strongly on those levels, so they're rougher than the peak. It's the total over all the ions that a collision gives, but leaves out excitation followed by autoionisation. Orbitals of like energies are listed together. Atoms beyond Ne have that basis uncontracted, and SBKJC core potentials, after Huo and Kim (Chem. Phys. Lett. 319, 576). Ionisation from those cores is left out.", "on_G₀W₀'s_levels": "The same sum, on ωB97X-D3(BJ)'s orbitals in that basis, with their binding energies from PySCF's G₀W₀ (density-fitted, by analytic continuation), and with no level moved. Each estimates a band of the photoelectron spectrum, without spin–orbit coupling, though beyond about 20 eV a real band often breaks up into satellites. Levels that DFT puts deeper than 40 eV only keep DFT's energies, and are marked so. A level's make-up is Löwdin's, in the free atoms' orbitals.", "dipole_and_polarisability": "ωB97M-V without its VV10 term, in PySCF, with all electrons in x2c-TZVPPall and diffuse functions. The polarisability is the electronic part alone, from the dipole in small static fields."}, "checks_against_measurements": ["On 1 measured peak cross section of a transition metal's compound, BEB on Hartree–Fock's levels is off by 0.30 Å² (2.0%), but that is too few to judge. BEB on G₀W₀'s levels is off by 9.7%.", "The rates, and the cross sections away from the peak, aren't checked.", "On 23 measured first photoelectron bands of transition metals' compounds (mostly closed shells), G₀W₀ is off by a mean of 0.25 eV (2.6%) and at most 0.7 eV, which passes the limit of 5% that was set beforehand. Their deeper levels aren't checked.", "On 16 measured polarisabilities (of hydrides, halides, three metallocenes and OsO4), ωB97M-V is off by a mean of 0.31 Å³ (3.6%), which passes the limit of 6% that was set beforehand, as do its trends. It had no case like this one, so this counts as unchecked."], "vertical_ionisation_energy_eV": {"ωB97M-V": 6.89, "PBE0-D3(BJ)": 6.84, "r²SCAN-D4": 6.82, "B2GP-PLYP-D3(BJ)": 7.05}, "Hartree–Fock_orbitals_[binding_eV,kinetic_eV,electrons]": [[8.4, 53.1, 2, "moved to the ionisation energy"], [8.8, 51.2, 2], [9.2, 52.1, 2], [9.8, 62.8, 2], [9.9, 41.1, 2], [10.9, 36.9, 2], [12.5, 53.6, 2], [13.2, 29.8, 2], [13.5, 52.9, 2], [14.3, 44.1, 2], [14.7, 38.4, 2], [15.0, 32.8, 2], [15.4, 38.3, 2], [15.5, 29.7, 2], [15.8, 35.5, 2], [16.4, 32.6, 2], [16.5, 40.5, 2], [16.9, 33.8, 4], [18.4, 37.6, 2], [19.1, 49.2, 2], [20.5, 52.9, 2], [21.3, 33.6, 2], [22.2, 47.5, 2], [26.2, 37.6, 2], [27.6, 39.5, 4], [29.2, 44.7, 2], [37.7, 70.5, 4], [65.1, 59.9, 6], [112.4, 45.6, 2], [306.3, 435.9, 14], [559.6, 794.4, 4]], "BEB_cross_section_Å²": {"8 eV": 0.248, "10 eV": 0.969, "12 eV": 2.39, "15 eV": 4.77, "20 eV": 9.87, "30 eV": 17.7, "50 eV": 24.5, "70 eV": 26.1, "100 eV": 25.7, "200 eV": 20.8, "500 eV": 12.4, "1000 eV": 7.57}, "its_peak": {"eV": 78, "Å²": 26.2}, "BEB_rate_coefficient_for_Maxwellian_electrons_m³_per_s": {"kT = 2 eV": {"value": 1.3e-15, "with_the_methods'_highest_and_lowest_ionisation_energies": [1.3e-15, 1.4e-15]}, "kT = 3 eV": {"value": 7.7e-15, "with_the_methods'_highest_and_lowest_ionisation_energies": [7.5e-15, 7.8e-15]}, "kT = 5 eV": {"value": 4e-14, "with_the_methods'_highest_and_lowest_ionisation_energies": [4e-14, 4.1e-14]}, "kT = 10 eV": {"value": 1.9e-13, "with_the_methods'_highest_and_lowest_ionisation_energies": [1.9e-13, 1.9e-13]}}, "on_G₀W₀'s_levels": {"G₀W₀_levels_[binding_eV,kinetic_eV,electrons,make-up]": [[6.9, 51.7, 2, "79% Ir 5d"], [7.3, 57.3, 2, "77% Ir 5d"], [7.8, 63.2, 2, "82% Ir 5d"], [8.4, 48.5, 2, "45% Ir 5d, 37% C 2p"], [9.2, 41.8, 2, "52% C 2p, 30% Ir 5d"], [10.1, 44.6, 2, "62% C 2p, 28% O 2p"], [11.2, 49.8, 2, "53% C 2p, 28% O 2p"], [11.8, 54.5, 2, "52% O 2p, 25% C 2p"], [12.3, 30.1, 2, "50% C 2p, 44% H 1s"], [12.9, 44.9, 2, "46% O 2p, 31% C 2p"], [13.4, 39.0, 2, "40% C 2p, 31% O 2p"], [13.9, 34.7, 2, "56% C 2p, 32% H 1s"], [14.1, 40.6, 2, "52% C 2p, 23% H 1s"], [14.4, 35.4, 2, "60% C 2p, 23% H 1s"], [14.5, 30.4, 2, "55% C 2p, 35% H 1s"], [14.7, 45.0, 2, "51% C 2p, 32% O 2p"], [15.1, 32.8, 2, "54% C 2p, 21% O 2p"], [15.4, 28.8, 2, "61% C 2p, 25% H 1s"], [15.4, 33.4, 2, "57% C 2p, 26% O 2p"], [16.4, 36.4, 2, "53% C 2p, 20% O 2p"], [16.9, 49.5, 2, "41% O 2p, 39% C 2p"], [18.1, 53.6, 2, "44% O 2p"], [18.9, 34.6, 2, "36% C 2s, 35% H 1s"], [19.6, 48.3, 2, "35% C 2p, 27% C 2s"], [22.8, 38.6, 2, "44% C 2s, 30% C 2p"], [23.9, 40.4, 4, "54% C 2s, 20% H 1s"], [24.9, 45.6, 2, "55% C 2s, 21% C 2p"], [31.8, 71.3, 4, "58% O 2s"], [58.3, 60.4, 6, "98% Ir 5p", "DFT's"], [101.4, 46.7, 2, "98% Ir 5s", "DFT's"], [280.2, 435.5, 14, "99% C 1s", "DFT's"], [523.6, 793.8, 4, "100% O 1s", "DFT's"]], "BEB_cross_section_Å²": {"8 eV": 0.405, "10 eV": 1.89, "12 eV": 3.76, "15 eV": 7.06, "20 eV": 13.5, "30 eV": 22.4, "50 eV": 29.6, "70 eV": 31.0, "100 eV": 30.1, "200 eV": 24.0, "500 eV": 14.2, "1000 eV": 8.61}, "its_peak": {"eV": 73, "Å²": 31.0}, "BEB_rate_coefficient_for_Maxwellian_electrons_m³_per_s": {"kT = 2 eV": 2.2e-15, "kT = 3 eV": 1.2e-14, "kT = 5 eV": 5.6e-14, "kT = 10 eV": 2.4e-13}, "agreement": "Its first level, at 6.94 eV, is 2% below ωB97M-V's vertical ionisation energy without its spin–orbit shift. Its peak is 18% above that on Hartree–Fock's levels, and its rate at kT = 3 eV is 52% above theirs."}, "in_ωB97M-V": {"dipole_moment_D": 2.63, "mean_polarisability_Å³": 20.4}, "atoms_in_ωB97X-D3(BJ)_Å": "Ir 0.000 0.000 0.000; C -0.126 -4.214 0.114; C 0.369 -2.819 0.399; O -0.345 -1.908 -0.151; C 1.506 -2.628 1.197; C 2.080 -1.392 1.542; C 3.309 -1.354 2.415; O 1.644 -0.251 1.174; H -0.113 -4.388 -0.973; H 0.485 -4.978 0.612; H -1.171 -4.305 0.450; H 1.988 -3.525 1.585; H 4.115 -0.833 1.875; H 3.650 -2.355 2.706; H 3.087 -0.765 3.318; C -1.964 0.432 -0.535; C -1.143 0.378 -1.697; H -2.307 1.405 -0.156; H -2.643 -0.397 -0.302; H -0.858 1.310 -2.206; H -1.188 -0.492 -2.363", "run_times": ["ωB97X-D3(BJ) relaxations of a neutral species, with its vibrations, and its single points in four functionals and with spin–orbit coupling, and its ions at that structure, its Hartree–Fock orbitals and its dipole in small fields, in PySCF (21 atoms): 1,447 s on 16 vCPUs (AMD EPYC).", "ωB97X-D3(BJ) single points of a neutral and its cation, with the neutral's Hartree–Fock orbitals and G0W0 levels, in PySCF (21 atoms): 181 s on 16 vCPUs (AMD EPYC)."]}